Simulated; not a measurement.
{"formula": "Fr2Np3O8(TeO3)2", "space_group": "P-1", "property": "magnetic ground state among collinear orders", "method": {"name": "r²SCAN+U (U = 1 eV on Np)", "program": "dft", "known_error": "Our tests don't give its error for the magnetic order of a compound of Np or Pu, and it can choose the wrong order, or give one to a crystal that really has none."}, "notes": ["The moments are spins alone, and a site's is that within a sphere whose radius is about 0.4 of its atom's shortest bond.", "A label such as Np1 counts that element's sites, in the structure's order.", "The values with spin–orbit coupling rest on a further run, with no atom moved and the spins started along c. All the others leave it out. A small change in an actinide's spin doesn't show that the coupling matters little.", "Nearly all the compounds of Fr from which the hull is built are copies of like elements' compounds, so a missing competing phase is likelier than usual.", "The moments on neptunium are the spins alone, without the orbital moment, which opposes the spin and is usually as large or larger. The real moments on neptunium, and their order, may be quite different, or they may vanish.", "With spin–orbit coupling a gap in r²SCAN+U is usually too narrow, so it needn't be nearer the real one than the gap without."], "caution": "Some of these results are doubtful; see the notes after them.", "structure": {"cell": {"a": 6.955, "b": 7.809, "c": 8.748, "alpha": 111.75, "beta": 98.78, "gamma": 99.85}, "sites": [["Fr", "2i", 0.2911, 0.6403, 0.1894], ["Np", "1a", 0, 0, 0], ["Np", "2i", 0.4034, 0.8171, 0.7759], ["Te", "2i", 0.1405, 0.3203, 0.4611], ["O", "2i", 0.0259, 0.757, 0.7556], ["O", "2i", 0.0427, 0.1707, 0.9093], ["O", "2i", 0.2027, 0.581, 0.5089], ["O", "2i", 0.3186, 0.9916, 0.0303], ["O", "2i", 0.3615, 0.2595, 0.3775], ["O", "2i", 0.3748, -0.0067, 0.6969], ["O", "2i", 0.4154, 0.6282, 0.8441]], "relaxed_in": "r²SCAN+U (U = 1 eV on Np)", "starting_structure": "a guess, made by putting other elements into another crystal's structure, with its cell estimated from like compounds, by learned potentials and a fit to DFT's volumes"}, "values": {"magnetic_order": "antiferromagnetic", "kind_of_order_is_decided_in_this_method": true, "net_moment_μB_per_formula_unit": 0.0, "site_moments_μB": {"Np1": [0.83, -0.83], "Np2": [0.81, -0.81], "O2": [0.04, -0.04], "O6": [0.04, -0.04], "O7": [0.04, -0.04]}, "with_spin_orbit": {"sizes_of_spin_moments_μB": {"Np": 0.75}}, "without_it_on_the_same_k_points": {"sizes_of_spin_moments_μB": {"Np": 0.82}}, "list_of_orders": [{"order": "the ground state's order (spins opposed in all of the Np2–Np2 pairs at 3.76 Å, none of the Np1–Np2 pairs at 3.84 Å, all at 4.06 Å, none of the Np2–Np2 pairs at 6.01 Å and all at 6.64 Å)", "energy_meV_per_magnetic_atom": -1.9}, {"order": "spins opposed in all of the Np2–Np2 pairs at 3.76 Å, none of the Np1–Np2 pairs at 3.84 Å, all at 4.06 Å, none of the Np2–Np2 pairs at 6.01 Å and none at 6.64 Å", "energy_meV_per_magnetic_atom": -1.9}, {"order": "spins opposed in all of the Np2–Np2 pairs at 3.76 Å, none of the Np1–Np2 pairs at 3.84 Å, all at 4.06 Å, all of the Np2–Np2 pairs at 6.01 Å and all at 6.64 Å", "energy_meV_per_magnetic_atom": -1.9}, {"order": "parallel spins", "energy_meV_per_magnetic_atom": 0}]}, "ground_state": {"method": "r²SCAN+U", "program": "dft", "energy_above_hull_meV_per_atom": 1}, "notes_on_the_results": {"notes": ["By their coarse meshes of k-points, the list's energies can be several meV off.", "Spins are opposed in all of the Np2–Np2 pairs at 3.76 Å and in none of the Np1–Np2 pairs at 3.84 Å. The spins form alternating (1 −1 0) layers, 1.0 to 2.3 Å apart.", "This is the lowest state found from 18 collinear starts. The list's distances and energies, per Np, are from rougher runs with fewer k-points, on the structure relaxed from parallel spins. With the full k-points, and relaxed only where that promised a gain, this state lies 1.9 meV per Np below parallel spins. Relaxing this order promised next to no gain, so its structure is the one to which the parallel start relaxed. The list leaves out further states, from −1.9 up.", "The electrons with a U may settle in several states, and this is the lowest that a search found in this cell.", "The ground state's band edges weren't searched for again with spin–orbit coupling, so its gap with that may be too wide."]}}